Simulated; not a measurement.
{"series": "Sb adatoms on metals' hcp (10-10) faces", "what_changes": "the substrate's metal", "about": "These values are gathered from the members' own records, and the series may have further members that aren't given here. A pair of members is compared in the methods that have both. The methods disagree on it if two put it in opposite orders, each by more than any stated margin, and it's otherwise too close to tell if one is within that margin. Signs are counted likewise. A percentage is null where the mean size is within the margin. Agreement between methods doesn't show that they're right.", "quantities": [{"quantity": "barrier for hopping, in the easiest direction, in eV", "methods_and_checks": ["Plane-wave PAW in the DFT code. Sites and paths were searched on a learned potential that was corrected to each member's first method, and were converged in every semilocal one, while any hybrid's values are single points. A barrier for hopping is the highest saddle on the lowest route that was found from the adatom's lowest site to a copy of it, less that site's energy. On flat faces, mostly of metals, r²SCAN+rVV10's barriers have a median error of 26% against 87 measurements, which misses our mark of 20%."], "members": [{"member": "Co(10-10)", "note": "Its own record lists a doubt.", "RPBE": 0.218, "r²SCAN+rVV10": 0.079}, {"member": "Ru(10-10)", "note": "Its own record lists a doubt.", "PBEsol": 0.38, "r²SCAN+rVV10": 0.436, "RPBE": 0.366}], "agreement": {"margin": 0.02, "r²SCAN+rVV10 against RPBE": {"on_each_member's_sign": {"agree": 2, "disagree": 0}, "on_each_pair's_order": {"agree": 1, "disagree": 0}, "mean_difference": -0.0345, "mean_absolute_difference_as_percent_of_the_mean_size": 35.8, "mean_absolute_difference_in_changes_between_members_as_percent_of_their_mean_size": 141.2}}}, {"quantity": "barrier for hopping, in any other direction, in eV", "methods_and_checks": ["Plane-wave PAW in the DFT code. Sites and paths were searched on a learned potential that was corrected to each member's first method, and were converged in every semilocal one, while any hybrid's values are single points. A barrier for hopping is the highest saddle on the lowest route that was found from the adatom's lowest site to a copy of it, less that site's energy. On flat faces, mostly of metals, r²SCAN+rVV10's barriers have a median error of 26% against 87 measurements, which misses our mark of 20%."], "members": [{"member": "Co(10-10)", "note": "Its own record lists a doubt.", "RPBE": 0.952, "r²SCAN+rVV10": 1.062}, {"member": "Ru(10-10)", "note": "Its own record lists a doubt.", "PBEsol": 1.214, "r²SCAN+rVV10": 1.232, "RPBE": 1.018}], "agreement": {"margin": 0.02, "r²SCAN+rVV10 against RPBE": {"on_each_member's_sign": {"agree": 2, "disagree": 0}, "on_each_pair's_order": {"agree": 1, "disagree": 0}, "mean_difference": 0.162, "mean_absolute_difference_as_percent_of_the_mean_size": 16.4, "mean_absolute_difference_in_changes_between_members_as_percent_of_their_mean_size": 157.6}}}, {"quantity": "adsorption energy, in eV", "methods_and_checks": ["Plane-wave PAW in the DFT code. Sites and paths were searched on a learned potential that was corrected to each member's first method, and were converged in every semilocal one, while any hybrid's values are single points. An adsorption energy is from the clean slab and the free atom, and is negative where the atom binds. Against 26 measured adsorption energies of metal atoms, nearly all on metals, r²SCAN+rVV10's median error is 26% (0.53 eV; always guessing the measured median gives 15%), and it binds too strongly in 21. That misses our mark of 10%."], "members": [{"member": "Co(10-10)", "note": "Its own record lists a doubt.", "RPBE": -3.787, "r²SCAN+rVV10": -4.397}, {"member": "Ru(10-10)", "note": "Its own record lists a doubt.", "PBEsol": -5.534, "r²SCAN+rVV10": -5.315, "RPBE": -4.458}], "agreement": {"margin": 0.02, "all methods": {"on_each_member's_sign": {"agree": 2, "disagree": 0}, "on_each_pair's_order": {"agree": 1, "disagree": 0}}, "r²SCAN+rVV10 against RPBE": {"on_each_member's_sign": {"agree": 2, "disagree": 0}, "on_each_pair's_order": {"agree": 1, "disagree": 0}, "mean_difference": -0.734, "mean_absolute_difference_as_percent_of_the_mean_size": 17.8, "mean_absolute_difference_in_changes_between_members_as_percent_of_their_mean_size": 36.8}}}]}